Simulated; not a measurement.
{"formula": "KGaTi2O6", "space_group": "C2/c", "property": "Bader charges", "method": {"name": "r²SCAN, with Bader's analysis of the density", "program": "our DFT code", "known_error": "In our tests on over 100 crystals, our DFT code's and VASP's mean charges of an element differed by 0.01 e in the median, and by about 0.3 e at most, in perchlorates, where our DFT code's match a calculation with all the electrons."}, "notes": ["A Bader charge is not an oxidation state: in a salt it's usually smaller, and in an alloy it also counts how the atoms share the space.", "Our own script averages the atoms' charges, and gives any maximum of the density on a bond between two like atoms of a non-metal or metalloid to those atoms.", "The remaining notes are on the crystal's structure and ground state.", "In a wide-gap oxide of Ti, V, Nb, Ta, Mo or W, the gap in r²SCAN is typically 0 to 15% below the measured edge of absorption, by our tests."], "values": {"mean_charges_e": {"K": 0.87, "Ga": 1.97, "Ti": 2.29, "O": -1.24}, "mean_basin_volumes_Å3": {"K": 19.4, "Ga": 9.2, "Ti": 7.9, "O": 17.3}}, "structure": {"cell": {"a": 9.213, "b": 11.502, "c": 6.181, "beta": 112.55}, "sites": [["K", "4e", 0, 0.1047, 0.25], ["Ga", "4e", 0, 0.7992, 0.25], ["Ti", "8f", 0.1433, 0.421, 0.1577], ["O", "8f", 0.0782, 0.2823, 0.0231], ["O", "8f", 0.1195, 0.4608, 0.4444], ["O", "8f", 0.1461, 0.0987, 0.7217]], "relaxed_in": "r²SCAN", "starting_structure": "a calculated one from the Alexandria database"}, "ground_state": {"method": "r²SCAN", "program": "our DFT code", "energy_above_hull_meV_per_atom": 56, "magnetic_order": "none"}, "notes_on_the_results": {"notes": ["The basins leave out 2% of the cell, where the density is under 0.001 electrons per bohr³."]}, "run_times": {"this_property": ["Our DFT code, r²SCAN single point with Bader charges (20 atoms, 150 k-points): 17 s on 16 vCPUs (Intel Xeon)."]}}